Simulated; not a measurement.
{"series": "Core levels after adsorption of MoOCl4 on hydroxylated SiO₂", "what_changes": "its form and face", "about": "These values are gathered from the members' own records, and the series may have further members that aren't given here. A pair of members is compared in the methods that have both. The methods disagree on it if two put it in opposite orders, each by more than any stated margin, and it's otherwise too close to tell if one is within that margin. Signs are counted likewise. A percentage is null where the mean size is within the margin. Agreement between methods doesn't show that they're right.", "quantities": [{"quantity": "Mo 3d5/2 binding energy from the clean face's vacuum level, in eV", "methods_and_checks": ["Plane-wave PAW DFT in VASP 6.6.1, as the difference of total energies with and without a core hole, corrected on a surface for the hole's periodic images. Each functional takes the same structure, which r²SCAN+rVV10 in our DFT code relaxed, mostly from a learned potential's proposal. Each element's binding energies are tied to one measured line, so the functionals' agreement on their size shows little, and it's their changes between members that test them. The runs have a frozen core, and on our test molecules r²SCAN's 2p shifts of Al, Si, P and S were on average 6 to 7% larger than all-electron PySCF's, by up to 0.6 eV, and some metals' were off by as large a share or more. A small shift whose initial- and final-state parts nearly cancel can be off by a larger one. A member with unlike atoms of an element gives the sort that its note names. Unless the quantity names an element, that atom can be of another element from one member to the next, as the one that binds comes first. Outside metals each face has its own zero, its vacuum level, so a change of binding energy between faces includes that of their potentials, and spectra wouldn't show it as it stands. Members can differ in their site and coverage, and their own records have the known errors."], "members": [{"member": "α-quartz SiO₂(0001) with 9.7 geminal silanols per nm²", "note": "3d5/2 of Mo in MoOCl4, bonded to O and 4 Cl, and to O of the surface; its own record has a doubt; its sort is unchecked against measurements. Its energy was slow to settle, probably as electrons drifted into a level that the hole pulls down, so every functional's value may include some or all of that transfer. Its values, but for PBEsol's, are from a second start, which stops sooner, with less transfer of electrons, and where a transfer is real the first may be the better.", "HSE06": 240.0, "PBEsol": 238.64}, {"member": "α-cristobalite SiO₂(101) with 4.9 single silanols per nm²", "note": "3d5/2 of Mo in MoOCl4, bonded to O and 4 Cl, and to O of the surface; its own record has a doubt; its sort is unchecked against measurements. Its energy was slow to settle, probably as electrons drifted into a level that the hole pulls down, so every functional's value may include some or all of that transfer. Its values, but for PBEsol's, are from a second start, which stops sooner, with less transfer of electrons, and where a transfer is real the first may be the better.", "HSE06": 239.88, "PBEsol": 238.52}, {"member": "amorphous SiO₂ with 4.1 OH per nm²", "note": "3d5/2 of Mo in MoOCl4, bonded to O and 4 Cl, and to O of the surface; its own record has a doubt; its sort is unchecked against measurements. Its energy was slow to settle, probably as electrons drifted into a level that the hole pulls down, so every functional's value may include some or all of that transfer. Its values, but for PBEsol's, are from a second start, which stops sooner, with less transfer of electrons, and where a transfer is real the first may be the better.", "HSE06": 239.94, "PBEsol": 238.58}]}, {"quantity": "shift from free MoOCl4's Mo bonded to O and 4 Cl, in eV", "methods_and_checks": ["Plane-wave PAW DFT in VASP 6.6.1, as the difference of total energies with and without a core hole, corrected on a surface for the hole's periodic images. Each functional takes the same structure, which r²SCAN+rVV10 in our DFT code relaxed, mostly from a learned potential's proposal. Each element's binding energies are tied to one measured line, so the functionals' agreement on their size shows little, and it's their changes between members that test them. The runs have a frozen core, and on our test molecules r²SCAN's 2p shifts of Al, Si, P and S were on average 6 to 7% larger than all-electron PySCF's, by up to 0.6 eV, and some metals' were off by as large a share or more. A small shift whose initial- and final-state parts nearly cancel can be off by a larger one. A member with unlike atoms of an element gives the sort that its note names. Unless the quantity names an element, that atom can be of another element from one member to the next, as the one that binds comes first. Outside metals each face has its own zero, its vacuum level, so a change of binding energy between faces includes that of their potentials, and spectra wouldn't show it as it stands. Members can differ in their site and coverage, and their own records have the known errors."], "members": [{"member": "α-quartz SiO₂(0001) with 9.7 geminal silanols per nm²", "note": "3d5/2 of Mo in MoOCl4, bonded to O and 4 Cl, and to O of the surface; counted from free MoOCl4's Mo bonded to O and 4 Cl; its own record has a doubt; its sort is unchecked against measurements. Its energy was slow to settle, probably as electrons drifted into a level that the hole pulls down, so every functional's value may include some or all of that transfer. Its values, but for PBEsol's, are from a second start, which stops sooner, with less transfer of electrons, and where a transfer is real the first may be the better.", "HSE06": -0.79, "PBEsol": -0.89}, {"member": "α-cristobalite SiO₂(101) with 4.9 single silanols per nm²", "note": "3d5/2 of Mo in MoOCl4, bonded to O and 4 Cl, and to O of the surface; counted from free MoOCl4's Mo bonded to O and 4 Cl; its own record has a doubt; its sort is unchecked against measurements. Its energy was slow to settle, probably as electrons drifted into a level that the hole pulls down, so every functional's value may include some or all of that transfer. Its values, but for PBEsol's, are from a second start, which stops sooner, with less transfer of electrons, and where a transfer is real the first may be the better.", "HSE06": -0.9, "PBEsol": -1.01}, {"member": "amorphous SiO₂ with 4.1 OH per nm²", "note": "3d5/2 of Mo in MoOCl4, bonded to O and 4 Cl, and to O of the surface; counted from free MoOCl4's Mo bonded to O and 4 Cl; its own record has a doubt; its sort is unchecked against measurements. Its energy was slow to settle, probably as electrons drifted into a level that the hole pulls down, so every functional's value may include some or all of that transfer. Its values, but for PBEsol's, are from a second start, which stops sooner, with less transfer of electrons, and where a transfer is real the first may be the better.", "HSE06": -0.85, "PBEsol": -0.95}]}, {"quantity": "Cl 2p3/2 binding energy from the clean face's vacuum level, in eV", "methods_and_checks": ["Plane-wave PAW DFT in VASP 6.6.1, as the difference of total energies with and without a core hole, corrected on a surface for the hole's periodic images. Each functional takes the same structure, which r²SCAN+rVV10 in our DFT code relaxed, mostly from a learned potential's proposal. Each element's binding energies are tied to one measured line, so the functionals' agreement on their size shows little, and it's their changes between members that test them. The runs have a frozen core, and on our test molecules r²SCAN's 2p shifts of Al, Si, P and S were on average 6 to 7% larger than all-electron PySCF's, by up to 0.6 eV, and some metals' were off by as large a share or more. A small shift whose initial- and final-state parts nearly cancel can be off by a larger one. A member with unlike atoms of an element gives the sort that its note names. Unless the quantity names an element, that atom can be of another element from one member to the next, as the one that binds comes first. Outside metals each face has its own zero, its vacuum level, so a change of binding energy between faces includes that of their potentials, and spectra wouldn't show it as it stands. Members can differ in their site and coverage, and their own records have the known errors."], "members": [{"member": "α-quartz SiO₂(0001) with 9.7 geminal silanols per nm²", "note": "2p3/2 of Cl in MoOCl4, bonded to Mo; its sort is unchecked against measurements", "r²SCAN": 204.92, "HSE06": 204.97, "PBEsol": 204.89}, {"member": "α-cristobalite SiO₂(101) with 4.9 single silanols per nm²", "note": "2p3/2 of Cl in MoOCl4, bonded to Mo; its sort is unchecked against measurements", "r²SCAN": 204.74, "HSE06": 204.78, "PBEsol": 204.72}, {"member": "amorphous SiO₂ with 4.1 OH per nm²", "note": "2p3/2 of Cl in MoOCl4, bonded to Mo; its sort is unchecked against measurements", "r²SCAN": 204.78, "HSE06": 204.82, "PBEsol": 204.76}], "agreement": {"margin": 0.1, "all methods": {"on_each_member's_sign": {"agree": 3, "disagree": 0}, "on_each_pair's_order": {"agree": 2, "disagree": 0}}, "HSE06 against r²SCAN": {"on_each_member's_sign": {"agree": 3, "disagree": 0}, "on_each_pair's_order": {"agree": 2, "disagree": 0}, "mean_difference": 0.0433, "mean_absolute_difference_as_percent_of_the_mean_size": 0.0, "mean_absolute_difference_in_changes_between_members_as_percent_of_their_mean_size": 5.6}, "PBEsol against r²SCAN": {"on_each_member's_sign": {"agree": 3, "disagree": 0}, "on_each_pair's_order": {"agree": 2, "disagree": 0}, "mean_difference": -0.0233, "mean_absolute_difference_as_percent_of_the_mean_size": 0.0, "mean_absolute_difference_in_changes_between_members_as_percent_of_their_mean_size": 5.6}}}, {"quantity": "shift from free MoOCl4's Cl bonded to Mo, in eV", "methods_and_checks": ["Plane-wave PAW DFT in VASP 6.6.1, as the difference of total energies with and without a core hole, corrected on a surface for the hole's periodic images. Each functional takes the same structure, which r²SCAN+rVV10 in our DFT code relaxed, mostly from a learned potential's proposal. Each element's binding energies are tied to one measured line, so the functionals' agreement on their size shows little, and it's their changes between members that test them. The runs have a frozen core, and on our test molecules r²SCAN's 2p shifts of Al, Si, P and S were on average 6 to 7% larger than all-electron PySCF's, by up to 0.6 eV, and some metals' were off by as large a share or more. A small shift whose initial- and final-state parts nearly cancel can be off by a larger one. A member with unlike atoms of an element gives the sort that its note names. Unless the quantity names an element, that atom can be of another element from one member to the next, as the one that binds comes first. Outside metals each face has its own zero, its vacuum level, so a change of binding energy between faces includes that of their potentials, and spectra wouldn't show it as it stands. Members can differ in their site and coverage, and their own records have the known errors."], "members": [{"member": "α-quartz SiO₂(0001) with 9.7 geminal silanols per nm²", "note": "2p3/2 of Cl in MoOCl4, bonded to Mo; counted from free MoOCl4's Cl bonded to Mo; its sort is unchecked against measurements", "r²SCAN": -0.87, "HSE06": -0.87, "PBEsol": -0.92}, {"member": "α-cristobalite SiO₂(101) with 4.9 single silanols per nm²", "note": "2p3/2 of Cl in MoOCl4, bonded to Mo; counted from free MoOCl4's Cl bonded to Mo; its sort is unchecked against measurements", "r²SCAN": -1.05, "HSE06": -1.06, "PBEsol": -1.09}, {"member": "amorphous SiO₂ with 4.1 OH per nm²", "note": "2p3/2 of Cl in MoOCl4, bonded to Mo; counted from free MoOCl4's Cl bonded to Mo; its sort is unchecked against measurements", "r²SCAN": -1.01, "HSE06": -1.02, "PBEsol": -1.05}], "agreement": {"margin": 0.1, "all methods": {"on_each_member's_sign": {"agree": 3, "disagree": 0}, "on_each_pair's_order": {"agree": 2, "disagree": 0}}, "HSE06 against r²SCAN": {"on_each_member's_sign": {"agree": 3, "disagree": 0}, "on_each_pair's_order": {"agree": 2, "disagree": 0}, "mean_difference": -0.00667, "mean_absolute_difference_as_percent_of_the_mean_size": 0.7, "mean_absolute_difference_in_changes_between_members_as_percent_of_their_mean_size": 5.6}, "PBEsol against r²SCAN": {"on_each_member's_sign": {"agree": 3, "disagree": 0}, "on_each_pair's_order": {"agree": 2, "disagree": 0}, "mean_difference": -0.0433, "mean_absolute_difference_as_percent_of_the_mean_size": 4.4, "mean_absolute_difference_in_changes_between_members_as_percent_of_their_mean_size": 5.6}}}, {"quantity": "O 1s binding energy from the clean face's vacuum level, in eV", "methods_and_checks": ["Plane-wave PAW DFT in VASP 6.6.1, as the difference of total energies with and without a core hole, corrected on a surface for the hole's periodic images. Each functional takes the same structure, which r²SCAN+rVV10 in our DFT code relaxed, mostly from a learned potential's proposal. Each element's binding energies are tied to one measured line, so the functionals' agreement on their size shows little, and it's their changes between members that test them. The runs have a frozen core, and on our test molecules r²SCAN's 2p shifts of Al, Si, P and S were on average 6 to 7% larger than all-electron PySCF's, by up to 0.6 eV, and some metals' were off by as large a share or more. A small shift whose initial- and final-state parts nearly cancel can be off by a larger one. A member with unlike atoms of an element gives the sort that its note names. Unless the quantity names an element, that atom can be of another element from one member to the next, as the one that binds comes first. Outside metals each face has its own zero, its vacuum level, so a change of binding energy between faces includes that of their potentials, and spectra wouldn't show it as it stands. Members can differ in their site and coverage, and their own records have the known errors."], "members": [{"member": "α-quartz SiO₂(0001) with 9.7 geminal silanols per nm²", "note": "1s of O in MoOCl4, bonded to Mo; its own record has a doubt; its sort is unchecked against measurements. Its energy was slow to settle, probably as electrons drifted into a level that the hole pulls down, so every functional's value may include some or all of that transfer.", "HSE06": 538.29, "PBEsol": 538.05}, {"member": "α-cristobalite SiO₂(101) with 4.9 single silanols per nm²", "note": "1s of O in MoOCl4, bonded to Mo; its sort is unchecked against measurements", "r²SCAN": 537.98, "HSE06": 538.13, "PBEsol": 537.92}, {"member": "amorphous SiO₂ with 4.1 OH per nm²", "note": "1s of O in MoOCl4, bonded to Mo; its sort is unchecked against measurements", "r²SCAN": 537.98, "HSE06": 538.14, "PBEsol": 537.92}]}, {"quantity": "shift from free MoOCl4's O bonded to Mo, in eV", "methods_and_checks": ["Plane-wave PAW DFT in VASP 6.6.1, as the difference of total energies with and without a core hole, corrected on a surface for the hole's periodic images. Each functional takes the same structure, which r²SCAN+rVV10 in our DFT code relaxed, mostly from a learned potential's proposal. Each element's binding energies are tied to one measured line, so the functionals' agreement on their size shows little, and it's their changes between members that test them. The runs have a frozen core, and on our test molecules r²SCAN's 2p shifts of Al, Si, P and S were on average 6 to 7% larger than all-electron PySCF's, by up to 0.6 eV, and some metals' were off by as large a share or more. A small shift whose initial- and final-state parts nearly cancel can be off by a larger one. A member with unlike atoms of an element gives the sort that its note names. Unless the quantity names an element, that atom can be of another element from one member to the next, as the one that binds comes first. Outside metals each face has its own zero, its vacuum level, so a change of binding energy between faces includes that of their potentials, and spectra wouldn't show it as it stands. Members can differ in their site and coverage, and their own records have the known errors."], "members": [{"member": "α-quartz SiO₂(0001) with 9.7 geminal silanols per nm²", "note": "1s of O in MoOCl4, bonded to Mo; counted from free MoOCl4's O bonded to Mo; its own record has a doubt; its sort is unchecked against measurements. Its energy was slow to settle, probably as electrons drifted into a level that the hole pulls down, so every functional's value may include some or all of that transfer.", "PBEsol": -1.06}, {"member": "α-cristobalite SiO₂(101) with 4.9 single silanols per nm²", "note": "1s of O in MoOCl4, bonded to Mo; counted from free MoOCl4's O bonded to Mo; its sort is unchecked against measurements", "r²SCAN": -1.13, "HSE06": -1.09, "PBEsol": -1.19}, {"member": "amorphous SiO₂ with 4.1 OH per nm²", "note": "1s of O in MoOCl4, bonded to Mo; counted from free MoOCl4's O bonded to Mo; its sort is unchecked against measurements", "r²SCAN": -1.14, "HSE06": -1.09, "PBEsol": -1.19}]}, {"quantity": "shift from the substrate's own line, of a surface atom that the species has changed, in eV", "methods_and_checks": ["Plane-wave PAW DFT in VASP 6.6.1, as the difference of total energies with and without a core hole, corrected on a surface for the hole's periodic images. Each functional takes the same structure, which r²SCAN+rVV10 in our DFT code relaxed, mostly from a learned potential's proposal. Each element's binding energies are tied to one measured line, so the functionals' agreement on their size shows little, and it's their changes between members that test them. The runs have a frozen core, and on our test molecules r²SCAN's 2p shifts of Al, Si, P and S were on average 6 to 7% larger than all-electron PySCF's, by up to 0.6 eV, and some metals' were off by as large a share or more. A small shift whose initial- and final-state parts nearly cancel can be off by a larger one. A member with unlike atoms of an element gives the sort that its note names. Unless the quantity names an element, that atom can be of another element from one member to the next, as the one that binds comes first. Outside metals each face has its own zero, its vacuum level, so a change of binding energy between faces includes that of their potentials, and spectra wouldn't show it as it stands. Members can differ in their site and coverage, and their own records have the known errors."], "members": [{"member": "α-quartz SiO₂(0001) with 9.7 geminal silanols per nm²", "note": "1s of surface O bonded to H and Si, and to Mo of the species; its sort is unchecked against measurements", "r²SCAN": 0.67, "HSE06": 0.7, "PBEsol": 0.59}, {"member": "α-cristobalite SiO₂(101) with 4.9 single silanols per nm²", "note": "1s of surface O bonded to H and Si, and to Mo of the species; its sort is unchecked against measurements", "r²SCAN": 0.74, "HSE06": 0.78, "PBEsol": 0.66}, {"member": "amorphous SiO₂ with 4.1 OH per nm²", "note": "1s of surface O bonded to H and Si, and to Mo of the species; its sort is unchecked against measurements", "r²SCAN": 0.13, "HSE06": 0.19, "PBEsol": 0.11}], "agreement": {"margin": 0.1, "all methods": {"on_each_member's_sign": {"agree": 3, "disagree": 0}, "on_each_pair's_order": {"agree": 2, "disagree": 0}}, "HSE06 against r²SCAN": {"on_each_member's_sign": {"agree": 3, "disagree": 0}, "on_each_pair's_order": {"agree": 2, "disagree": 0}, "mean_difference": 0.0433, "mean_absolute_difference_as_percent_of_the_mean_size": 8.4, "mean_absolute_difference_in_changes_between_members_as_percent_of_their_mean_size": 4.9}, "PBEsol against r²SCAN": {"on_each_member's_sign": {"agree": 3, "disagree": 0}, "on_each_pair's_order": {"agree": 2, "disagree": 0}, "mean_difference": -0.06, "mean_absolute_difference_as_percent_of_the_mean_size": 11.7, "mean_absolute_difference_in_changes_between_members_as_percent_of_their_mean_size": 9.8}}}]}